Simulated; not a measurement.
{"title": "A matched pair for the selective deposition of HfO₂: Hf(NMe₂)₄, with imidazole as the inhibitor, on Ru(0001) and on HfO₂", "precursor": "Hf(NMe₂)₄ [tetrakis(dimethylamido)hafnium]", "inhibitor": "imidazole", "series": ["Selective deposition: Hf(NMe₂)₄ [tetrakis(dimethylamido)hafnium], after each inhibitor, on two surfaces. The first is bare Ru(0001), and the second is amorphous HfO₂ with 6.7 OH per nm²"], "method": "Plane-wave PAW DFT, on periodic slabs. Learned potentials quenched any glass and proposed the poses and paths, and r²SCAN+rVV10 refined the lowest, so it gives the structures, bond lengths and charges. The other functionals' energies are single points on those structures, with hybrids only where the slab has a gap. A lower pose or path may exist, and only a few sorts of first reaction were searched. On a layer those were up to three sorts at what is left of the surface, and one attack on the inhibitor.", "known_errors": "Such calculations failed our test of whether they predict a measured selectivity. A kinetic rule, which we fixed beforehand, turned their energies into a call of growth on one surface, on the other, or with no selectivity. It was right for 22 of 50 published cases (44%), where always saying “no selectivity” is right for 25. Of the 25 selective cases it got 6 and had 3 backwards, and it called 9 of the other 25 selective. Where all the functionals agreed it was right for 19 of 38. On 24 further cases it got 11, as does that same guess. This tests the slabs, the energies and that rule together, and says nothing of any one energy's accuracy. The simpler comparisons of rates that are given here weren't tested themselves, and neither they nor the methods' agreement should be read as a forecast of whether or where a film grows. Each surface is one small, ideal patch, which is taken to stay as it is. A rate is that of the most reactive site that was found, however scarce, so a face with few such sites can seem as reactive as one with many. Steps, grain boundaries, dirt, later reactions, the precursor's decomposition in the gas and the growth of nuclei are left out, so a ratio of first steps' rates isn't a film's selectivity. This method's transition states missed our check against measurements: r²SCAN+rVV10 put 18 of 19, mostly of small molecules on silicon and metals, lower against the gas than experiments do, and was off by 0.38 eV on average (76% of their mean size, or 3.7 decades in a rate at 250 °C), and rev-vdW-DF2 by 0.30 eV (59%). A second check judged r²SCAN+rVV10's mean errors by pass marks that we fixed beforehand. Its measurements are mostly of small molecules, and its desorptions mostly of weakly bound ones, near 200 K. The 55 free-energy barriers to desorption from metals were 22% off, mostly too high, which passes, but is no better than guessing one value for all (rev-vdW-DF2 was 30% off, mostly too low, and misses). Without Au and Ag r²SCAN+rVV10's error is 32%, which would miss. The 31 on bare oxides and graphite were 18% off, which passes (rev-vdW-DF2 was 29% off, and misses). The 20 prefactors of desorption were 1.5 decades off, mostly too high, which only just passes, but is no better than guessing one value for all. The 16 free-energy barriers to a first reaction on metals were 26% off, mostly too low, which misses (rev-vdW-DF2 was 26% off, mostly too low, and misses). The 14 free-energy barriers to a layer's decomposition on metals were 51% off, mostly too high, which misses, and is no better than guessing one value for all (rev-vdW-DF2 was 50% off, and misses). The worst was four times too high, in a perfect layer that left its fragments no free site, and 3 more layers gave no value. The 10 chances that a precursor reacts at a collision were 4.2 decades off, too high in 8, which misses, and is no better than guessing one value for all (rev-vdW-DF2 was 4.0 decades off, too high in 8, and misses). About half of those references are our estimates from the dose that saturates a face, whereas the calculation is for its best site. The 12 chances that H₂ or CH₄ reacts at a collision with a metal were 1.6 decades off, too high in 12, which passes (rev-vdW-DF2 was 1.0 decades off, too high in 10, and passes). The 43 full layers' densities were 27% off, which misses. On metals the outcome was right for 42 of 43 molecules that react on heating, and 18 of 27 that leave whole, which misses. Another 5 of its slowest cases hadn't ended. No rate was checked for a precursor of Mo, Ru or Hf, on a native oxide, or for any precursor on a layer.", "definitions": "Energies are electronic ones, in eV, with no zero-point term. A binding energy, a top and a reaction energy count from the surface and the molecule apart, and are negative where they lie lower. A reaction's top is its highest saddle, or what stands in for one, and its products may lie higher still. Its barrier is that top above the whole molecule's bound state, as it's given. No barrier was searched between that state and the gas or a path's start, so the desorption barrier is taken as the binding's size. A reaction's values are those of the site where its path was followed, and its product may lie lower at another. A table of the fastest reaction's rates takes each method's own fastest at each temperature. But on a layer each reaction's way in from the gas was followed too, and gives the top where it's the harder step. A layer's loss counts from the intact layer, with any co-reactant apart. It's that of one of the better-held molecules, so a weaker one may go sooner, and the last ones later. A method that has no value for it is given r²SCAN+rVV10's in the fates. Those and the uptakes are a freshly dosed layer's, before any co-reactant. A star marks what is bound to the surface, and ·H a molecule or ligand that has taken up a hydrogen.", "rates": {"about": "Rates are by transition-state theory, from each named method's energies on r²SCAN+rVV10's structures, with a value for each temperature. The spread is the range of the methods' logarithms. rev-vdW-DF2 and optB88-vdW are close kin, so their agreement shows little. Gases are ideal, with their translation, rigid rotation, symmetry number and spin. Calculated vibrations are r²SCAN+rVV10's harmonic ones, of the whole molecule and of the surface's light atoms that it engages. A small imaginary one counts as real, and any under 50 cm⁻¹ is raised to that. Estimated vibrations come from a rule of ours, which turns a gas's rigid motions into soft vibrations and is fitted to calculated ones, so their prefactors are only typical ones. On 919 calculated states, most of them outside that fit, it misses the free energy's thermal part by 12% on average (about 13-fold in a rate at 280 °C), and by far more with bulky ligands, so it's shifted to match a like calculated state where there is one. For a bulky precursor that is bonded or reacting on an insulator's layer, that shift instead comes from fits of ours to how tightly its structure is held, made on about 4,000 calculated states. With each face left out in turn, they miss those states' thermal part by 5% on average (about threefold in a rate at 250 °C). They're less sure in the most crowded states, and at a top that is no saddle. On a conductor's layer the same fits are used, and are less sure, since they were made on insulators. They're corrected there by half of their mean miss on the clean face, for that precursor or else for others. Every site is taken to cover 0.2 nm², to match the calculated one, to ignore its neighbours and to trap each molecule that strikes it while it's empty. Desorption follows from that by detailed balance. “At once” marks a constant over kT/h, about 10¹³ s⁻¹, where this theory fails and no spread is given. A reaction's rate is how fast an unreacted site is converted for good, if that were its only reaction. A product can fall back until its by-product leaves, or until a further step uses it up, which is assumed to take a second. Only the time that a site spends unreacted is counted, so a rate can exceed that step's. A reaction with no barrier, whose product lies below the bound molecule, is taken straight from the gas, with no wait as that molecule, so its rate is an upper limit. A layer's group that leaves as a molecule counts as lost only once it's in the gas. An H atom that splits off an arriving molecule on a metal is assumed not to return. The rate includes the wait for a molecule, so it can't exceed the collisions, and methods that all reach that limit may still differ on the barrier. Tunnelling, other conformers and a weakly bound molecule's free gliding are left out, so the spread isn't the whole error. These are single steps on an ideal face, and not rates of growth.", "celsius": [150, 250, 350], "pressures_Pa": {"precursor": 10, "inhibitor": 100}}, "surfaces": {"Ru(0001)": {"is": "bare Ru(0001)", "work_function_eV": {"r²SCAN+rVV10": 5.15}}, "HfO₂": {"is": "amorphous HfO₂ with 6.7 OH per nm²", "note": "This is one patch of 1.2 nm² of one glass, whose sites differ from each other and from other patches'.", "slab's_band_edges_from_the_vacuum_eV": {"r²SCAN+rVV10": {"highest_filled": -5.69, "lowest_empty": -1.4}, "HSE06-D3(BJ)": {"highest_filled": -6.39, "lowest_empty": -1.07}}}}, "precursor_on_the_clean_surfaces": {"Ru(0001)": {"cell": "1.01 nm², 64 atoms before the gas, 3×3 k-points and 510 eV", "doubts": ["Some of these results are doubtful; see the notes after them."], "whole_molecule": {"held_by": "3 bonds between its Hf and the face's Ru and 3 bonds between its N and the face's Ru", "shortest_distances_Å": {"its Hf to the face's Ru": 2.85, "its N to the face's Ru": 2.22}, "its_most_stretched_bond": "Hf–N, by 5%", "bader_charge_of_the_bound_molecule_e": 0.01, "binding_energy_eV": {"r²SCAN+rVV10": -4.0, "rev-vdW-DF2": -3.24, "optB88-vdW": -3.21, "spread": "0.79 eV (20%)"}, "vibrations": "calculated", "desorption": {"log10_rate_constant_per_second": {"r²SCAN+rVV10": [-23.9, -14.8, -8.6], "rev-vdW-DF2": [-14.8, -7.4, -2.5], "optB88-vdW": [-14.5, -7.2, -2.3], "spread": [9.4, 7.6, 6.3]}}}, "fastest_reaction_by_r²SCAN+rVV10_at_250_C": {"equation": "Hf(NMe₂)₄ → C₈H₂₃HfN₄* + H*, by C–H scission", "doubts": ["Some of these results are doubtful; see the notes after them."], "sort": "scission of one of its C–H bonds", "lengths_at_its_top_Å": {"C–H, parting": 1.52}, "bader_charge_of_the_gas's_atoms_at_its_end_e": -0.48, "barrier_eV": {"r²SCAN+rVV10": 0.43, "rev-vdW-DF2": 0.4, "optB88-vdW": 0.49, "spread": "0.09 eV (21%)"}, "reaction_energy_eV": {"r²SCAN+rVV10": -4.51, "rev-vdW-DF2": -3.7, "optB88-vdW": -3.55, "spread": "0.96 eV (21%)"}, "vibrations": "calculated", "notes_on_the_results": {"doubts": ["On its path the molecule comes near its periodic image, so the values include that contact."]}}, "log10_rate_of_the_fastest_reaction_per_site_per_second": {"r²SCAN+rVV10": [4.1, 4.1, 4.0], "rev-vdW-DF2": [4.1, 4.1, 4.0], "optB88-vdW": [4.1, 4.1, 4.0], "spread": [0.0, 0.0, 0.0]}, "other_reactions": [{"equation": "Hf(NMe₂)₄ → Hf(NMe₂)₃* + NMe₂*", "doubts": ["Some of these results are doubtful; see the notes after them."], "r²SCAN+rVV10": {"reaction_energy_eV": -3.94}, "notes_on_the_results": {"doubts": ["At 250 °C its product mostly falls back.", "On its path the molecule comes near its periodic image, so the values include that contact."]}}], "notes_on_the_results": {"doubts": ["The bound molecule comes within 2.8 Å of its periodic image, so its energy includes that contact."]}}, "HfO₂": {"cell": "1.19 nm², 105 atoms before the gas, 1×1 k-points and 540 eV", "doubts": ["Some of these results are doubtful; see the notes after them."], "whole_molecule": {"held_by": "1 bond between its Hf and the face's O, 1 bond between its N and the face's Hf and 1 hydrogen bond between its N and the face's H", "shortest_distances_Å": {"its Hf to the face's O": 2.13, "its N to the face's Hf": 2.33, "its N to the face's H": 1.88}, "its_most_stretched_bond": "Hf–N, by 11%", "bader_charge_of_the_bound_molecule_e": 0.07, "binding_energy_eV": {"r²SCAN+rVV10": -2.19, "rev-vdW-DF2": -1.83, "optB88-vdW": -2.14, "HSE06-D3(BJ)": -2.18, "ωB97M-V": -2.24, "spread": "0.41 eV (19%)"}, "vibrations": "calculated", "desorption": {"log10_rate_constant_per_second": {"r²SCAN+rVV10": [-2.5, 2.2, 5.5], "rev-vdW-DF2": [1.7, 5.7, 8.3], "optB88-vdW": [-1.9, 2.7, 5.9], "HSE06-D3(BJ)": [-2.4, 2.3, 5.5], "ωB97M-V": [-3.2, 1.7, 5.0], "spread": [4.9, 4.0, 3.3]}}}, "fastest_reaction_by_r²SCAN+rVV10_at_250_C": {"equation": "O–H* + Hf(NMe₂)₄ → O–Hf(NMe₂)₃* + HNMe₂", "doubts": ["Some of these results are doubtful; see the notes after them."], "sort": "exchange of its NMe₂ with the face's O–H", "lengths_at_its_top_Å": {"O–H, parting": 1.1, "H–N, forming": 1.5, "Hf–O, forming": 2.56}, "barrier_eV": {"r²SCAN+rVV10": 0.13, "rev-vdW-DF2": 0.16, "optB88-vdW": 0.12, "HSE06-D3(BJ)": 0.13, "ωB97M-V": 0.11, "spread": "0.05 eV (38%)"}, "desorption_barrier_of_the_by_product_eV": {"r²SCAN+rVV10": 1.08, "rev-vdW-DF2": 0.94, "optB88-vdW": 1.08, "HSE06-D3(BJ)": 0.92, "ωB97M-V": 1.17, "spread": "0.25 eV (23%)"}, "vibrations": "calculated and estimated", "notes_on_the_results": {"doubts": ["Another proposed path, which might be lower, came to nothing in DFT."]}}, "log10_rate_of_the_fastest_reaction_per_site_per_second": {"r²SCAN+rVV10": [4.1, 4.1, 4.0], "rev-vdW-DF2": [4.1, 4.1, 3.9], "optB88-vdW": [4.1, 4.1, 4.0], "HSE06-D3(BJ)": [4.1, 4.1, 4.0], "ωB97M-V": [4.1, 4.1, 4.0], "spread": [0.0, 0.0, 0.1]}, "other_reactions": [{"equation": "Hf(NMe₂)₄ → HfC₈H₂₄N₄(H)*, with what it took from the face in brackets", "no_result": "DFT followed it, but its top, its product or its rate was unsound, so its values are left out. As calculated it wasn't clearly faster than those that are given, though it might be."}, {"equation": "Hf(NMe₂)₄ → Hf(NMe₂)₃* + NMe₂*", "no_result": "DFT followed it, but its top, its product or its rate was unsound, so its values are left out. As calculated it wasn't clearly faster than those that are given, though it might be."}], "notes_on_the_results": {"doubts": ["The face has rearranged under the bound molecule, in that 1 of its Hf–O bonds parted. The binding includes that, and no barrier to it was searched for."]}}}, "inhibitor_on_the_clean_surfaces": {"Ru(0001)": {"cell": "1.01 nm², 64 atoms before the gas, 3×3 k-points and 510 eV", "whole_molecule": {"held_by": "3 bonds between its C and the face's Ru and 2 bonds between its N and the face's Ru", "shortest_distances_Å": {"its C to the face's Ru": 2.16, "its N to the face's Ru": 2.14}, "its_most_stretched_bond": "N–C, by 6%", "bader_charge_of_the_bound_molecule_e": -0.42, "binding_energy_eV": {"r²SCAN+rVV10": -2.03, "rev-vdW-DF2": -1.7, "optB88-vdW": -1.55, "spread": "0.48 eV (24%)"}, "vibrations": "calculated", "desorption": {"log10_prefactor_per_second_at_250_C": 18.6, "log10_rate_constant_per_second": {"r²SCAN+rVV10": [-5.2, -0.7, 2.4], "rev-vdW-DF2": [-1.3, 2.6, 5.1], "optB88-vdW": [0.5, 4.0, 6.3], "spread": [5.7, 4.7, 3.9]}}}, "fastest_reaction_by_r²SCAN+rVV10_at_250_C": {"equation": "imidazole → C₃H₃N₂* + H*, by C–H scission", "doubts": ["Some of these results are doubtful; see the notes after them."], "sort": "scission of one of its C–H bonds", "lengths_at_its_top_Å": {"C–H, parting": 1.48}, "bader_charge_of_the_gas's_atoms_at_its_end_e": -0.61, "barrier_eV": {"r²SCAN+rVV10": 0.43, "rev-vdW-DF2": 0.39, "optB88-vdW": 0.39, "spread": "0.04 eV (9%)"}, "top_eV": {"r²SCAN+rVV10": -1.61, "rev-vdW-DF2": -1.31, "optB88-vdW": -1.16, "spread": "0.45 eV (28%)"}, "reaction_energy_eV": {"r²SCAN+rVV10": -2.35, "rev-vdW-DF2": -2.02, "optB88-vdW": -1.88, "spread": "0.47 eV (20%)"}, "vibrations": "calculated", "log10_prefactor_per_second_at_250_C": 13.9, "notes_on_the_results": {"doubts": ["By r²SCAN+rVV10 at 250 °C its H could return within a second, so its rate holds only if that H is carried off.", "Another proposed path, which might be lower, came to nothing in DFT."]}}, "log10_rate_of_the_fastest_reaction_per_site_per_second": {"r²SCAN+rVV10": [5.5, 5.4, 5.4], "rev-vdW-DF2": [5.5, 5.4, 5.4], "optB88-vdW": [5.5, 5.4, 5.4], "spread": [0.0, 0.0, 0.0]}, "other_reactions": [{"equation": "imidazole → N₂C₃H₃* + H*, by N–H scission", "r²SCAN+rVV10": {"reaction_energy_eV": -2.39}}]}, "HfO₂": {"cell": "1.19 nm², 105 atoms before the gas, 1×1 k-points and 540 eV", "whole_molecule": {"held_by": "1 bond between its N and the face's Hf and 1 hydrogen bond between its H and the face's O", "shortest_distances_Å": {"its N to the face's Hf": 2.44, "its H to the face's O": 2.22}, "bader_charge_of_the_bound_molecule_e": 0.05, "binding_energy_eV": {"r²SCAN+rVV10": -1.52, "rev-vdW-DF2": -1.34, "optB88-vdW": -1.53, "HSE06-D3(BJ)": -1.57, "ωB97M-V": -1.63, "spread": "0.29 eV (19%)"}, "vibrations": "calculated", "desorption": {"log10_prefactor_per_second_at_250_C": 17.6, "log10_rate_constant_per_second": {"r²SCAN+rVV10": [1.0, 4.2, 6.3], "rev-vdW-DF2": [3.1, 5.9, 7.8], "optB88-vdW": [0.9, 4.1, 6.2], "HSE06-D3(BJ)": [0.4, 3.7, 5.9], "ωB97M-V": [-0.3, 3.1, 5.4], "spread": [3.4, 2.8, 2.4]}}}, "fastest_reaction_by_r²SCAN+rVV10_at_250_C": {"equation": "OH* + imidazole → N₂C₃H₃* + H₂O (one of its paths)", "sort": "condensation of its N–H with the face's O–H group", "lengths_at_its_top_Å": {"N–H, parting": 1.72, "H–O, forming": 1.02, "Hf–N, forming": 2.62}, "barrier_eV": {"r²SCAN+rVV10": 1.37, "rev-vdW-DF2": 1.36, "optB88-vdW": 1.41, "HSE06-D3(BJ)": 1.35, "ωB97M-V": 1.47, "spread": "0.12 eV (9%)"}, "top_eV": {"r²SCAN+rVV10": -0.15, "rev-vdW-DF2": 0.02, "optB88-vdW": -0.12, "HSE06-D3(BJ)": -0.22, "ωB97M-V": -0.16, "spread": "0.24 eV (160%)"}, "desorption_barrier_of_the_by_product_eV": {"r²SCAN+rVV10": 0.43, "rev-vdW-DF2": 0.31, "optB88-vdW": 0.35, "HSE06-D3(BJ)": 0.33, "ωB97M-V": 0.35, "spread": "0.12 eV (28%)"}, "vibrations": "calculated", "log10_prefactor_per_second_at_250_C": 12.7}, "log10_rate_of_the_fastest_reaction_per_site_per_second": {"r²SCAN+rVV10": [0.1], "rev-vdW-DF2": [-2.6, -0.3, -0.1], "optB88-vdW": [-3.3, -0.3, 0.9], "HSE06-D3(BJ)": [-2.6, 0.3, 1.7], "ωB97M-V": [-4.0, -0.8]}, "other_reactions": [{"equation": "imidazole → N₂C₃H₃* + H*, by N–H scission", "r²SCAN+rVV10": {"reaction_energy_eV": -0.95}, "notes_on_the_results": {"doubts": ["At 250 °C its product mostly falls back."]}}, {"equation": "OH* + imidazole → N₂C₃H₃* + H₂O (one of its paths)", "doubts": ["Its rate, and any one energy for its whole equation, let the by-product leave as the product takes its settled form, which has more bonds to the face. No barrier to that was searched for, so the rate is an upper limit."]}]}}, "inhibitor_layers": {"Ru(0001)": {"form": "a layer of C₃H₃N₂ from imidazole, held by N–Ru and C–Ru bonds (imidazole → C₃H₃N₂* + ½ H₂)", "molecules_in_the_cell": 7, "molecules_per_nm2": 4.4, "height_Å": 3.5, "bonds_to_the_face": {"C–Ru": {"for_each_molecule": 2.4, "mean_Å": 2.39}, "N–Ru": {"for_each_molecule": 1.6, "mean_Å": 2.18}}, "share_of_the_face_hidden_from_above": 0.97, "widest_opening_from_above_Å": 0.8, "widest_opening_with_one_missing_Å": 3.0, "energy_of_adding_the_first_eV": {"r²SCAN+rVV10": -1.72, "rev-vdW-DF2": -1.44, "optB88-vdW": -1.35, "spread": "0.37 eV (22%)"}}, "HfO₂": {"form": "a layer of C₃H₃N₂ from imidazole, held by N–Hf bonds, in place of some of the face's OH (imidazole + OH* → C₃H₃N₂* + H₂O)", "molecules_in_the_cell": 4, "molecules_per_nm2": 3.3, "height_Å": 2.6, "bonds_to_the_face": {"N–Hf": {"for_each_molecule": 1.5, "mean_Å": 2.37}, "C–Hf": {"for_each_molecule": 0.2, "mean_Å": 2.75}}, "hydrogen_bonds": {"the face's O–H to its N": {"for_each_molecule": 0.2, "mean_Å": 1.7}}, "share_of_the_face_hidden_from_above": 0.64, "widest_opening_from_above_Å": 4.7, "widest_opening_with_one_missing_Å": 4.9, "face's_protons_left_in_the_cell": {"O–H": 3}, "energy_of_adding_the_first_eV": {"r²SCAN+rVV10": 0.03, "rev-vdW-DF2": 0.12, "optB88-vdW": 0.05, "HSE06-D3(BJ)": -0.1, "ωB97M-V": -0.01, "spread": "0.22 eV"}, "loss_by_heat": {"equation": "imidazole* → imidazole", "doubts": ["Some of these results are doubtful; see the notes after them."], "reaction_energy_with_the_by_product_in_the_gas_eV": {"r²SCAN+rVV10": 1.86, "rev-vdW-DF2": 1.71, "optB88-vdW": 1.86, "HSE06-D3(BJ)": 1.82, "ωB97M-V": 1.97, "spread": "0.26 eV (14%)"}, "vibrations": "estimated", "log10_rate_per_molecule_per_second": {"r²SCAN+rVV10": [-4.3, -0.1, 2.8], "rev-vdW-DF2": [-2.6, 1.3, 4.0], "optB88-vdW": [-4.4, -0.1, 2.7], "HSE06-D3(BJ)": [-3.9, 0.3, 3.1], "ωB97M-V": [-5.7, 1.9]}, "notes_on_the_results": {"doubts": ["Its energy rises all the way to its products, with no transition state.", "The layer is crowded, in that its weakest molecule gains 0.5 eV less than a lone one in r²SCAN+rVV10. Any one molecule's loss can relieve that, so a fast loss may only thin the layer."]}}, "notes_on_the_results": {"doubts": ["At 200 °C, with the inhibitor at 100 Pa and what it gives off at 0.1 Pa, this layer's free energy is about 0.3 eV a cell above that of a layer of 1 molecule, by r²SCAN+rVV10 and a lone molecule's thermal terms. So it would fill only with more of the inhibitor, or less of that gas."]}}}, "precursor_on_a_full_layer": {"Ru(0001)": {"not_searched": ["No further reaction was searched, since in the learned potential the precursor reacts freely with the face itself."], "whole_molecule": {"held_by": "bonding of its Hf to an inhibitor's N", "shortest_distances_Å": {"its Hf to an inhibitor's N": 2.31}, "height_of_its_Hf_above_the_undisturbed_layer's_highest_heavy_atom_Å": 2.1, "bader_charge_of_the_bound_molecule_e": 0.43, "binding_energy_eV": {"r²SCAN+rVV10": -0.89, "rev-vdW-DF2": -0.81, "optB88-vdW": -1.29, "spread": "0.48 eV (54%)"}, "vibrations": "estimated", "desorption": {"log10_prefactor_per_second_at_250_C": 21.2, "log10_rate_constant_per_second": {"r²SCAN+rVV10": [10.4, 12.5, "at once"], "rev-vdW-DF2": [11.4, "at once", "at once"], "optB88-vdW": [5.6, 8.6, 10.6], "spread": [5.8, null, null]}}}, "fastest_reaction_by_r²SCAN+rVV10_at_250_C": {"equation": "Hf(NMe₂)₄ → C₈H₂₃HfN₄* + H*, by C–H scission", "doubts": ["Some of these results are doubtful; see the notes after them."], "sort": "scission of one of its C–H bonds", "lengths_at_its_top_Å": {"C–H, parting": 1.44}, "barrier_eV": {"r²SCAN+rVV10": 0.5, "rev-vdW-DF2": 0.56, "optB88-vdW": 0.57, "spread": "0.07 eV (14%)"}, "top_eV": {"r²SCAN+rVV10": -0.4, "rev-vdW-DF2": -0.26, "optB88-vdW": -0.72, "spread": "0.46 eV (115%)"}, "reaction_energy_eV": {"r²SCAN+rVV10": -1.42, "rev-vdW-DF2": -1.3, "optB88-vdW": -1.8, "spread": "0.50 eV (35%)"}, "vibrations": "estimated", "log10_prefactor_per_second_at_250_C": 12.8, "notes_on_the_results": {"doubts": ["By r²SCAN+rVV10 at 250 °C its H could return within a second, so its rate holds only if that H is carried off.", "Its saddle wasn't followed down to the reactants and the products.", "The search moved inhibitors by up to 2.1 Å across the face, and the energies include that. No barrier to those moves was calculated, so the layer may block more than this shows."]}}, "log10_rate_of_the_fastest_reaction_per_site_per_second": {"r²SCAN+rVV10": [1.3, 0.2, -0.6], "rev-vdW-DF2": [-0.4, -1.7], "optB88-vdW": [4.1, 3.2, 2.1]}}, "HfO₂": {"note": "These take the layer as given, though r²SCAN+rVV10 doesn't show it to stay at 150 or 350 °C.", "cell": "1.19 nm², with 129 atoms in the slab and its layer, 1×1 k-points and a cutoff of 540 eV", "not_searched": ["The clean face's reaction Hf(NMe₂)₄ → Hf(NMe₂)₃* + NMe₂* wasn't searched here."], "whole_molecule": {"held_by": "bonding of its Hf to an inhibitor's N", "shortest_distances_Å": {"its Hf to an inhibitor's N": 2.5}, "height_of_its_Hf_above_the_undisturbed_layer's_highest_heavy_atom_Å": -0.3, "bader_charge_of_the_bound_molecule_e": -0.01, "binding_energy_eV": {"r²SCAN+rVV10": -1.43, "rev-vdW-DF2": -1.19, "optB88-vdW": -1.63, "HSE06-D3(BJ)": -1.5, "ωB97M-V": -1.59, "spread": "0.44 eV (31%)"}, "vibrations": "estimated", "desorption": {"log10_prefactor_per_second_at_250_C": 21.7, "log10_rate_constant_per_second": {"r²SCAN+rVV10": [5.8, 8.9, 10.9], "rev-vdW-DF2": [8.7, 11.2, 12.9], "optB88-vdW": [3.4, 6.9, 9.3], "HSE06-D3(BJ)": [4.9, 8.1, 10.3], "ωB97M-V": [3.9, 7.3, 9.6], "spread": [5.3, 4.3, 3.6]}}}, "fastest_reaction_by_r²SCAN+rVV10_at_250_C": {"equation": "O–H* + Hf(NMe₂)₄ → O–Hf(NMe₂)₃* + HNMe₂", "sort": "exchange of its NMe₂ with the face's O–H", "lengths_at_its_top_Å": {"O–H, parting": 1.11, "H–N, forming": 1.48, "Hf–O, forming": 3.96}, "barrier_eV": {"r²SCAN+rVV10": 0.21, "rev-vdW-DF2": 0.18, "optB88-vdW": 0.15, "HSE06-D3(BJ)": 0.17, "ωB97M-V": 0.25, "spread": "0.10 eV (48%)"}, "top_eV": {"r²SCAN+rVV10": -1.22, "rev-vdW-DF2": -1.01, "optB88-vdW": -1.48, "HSE06-D3(BJ)": -1.33, "ωB97M-V": -1.34, "spread": "0.47 eV (39%)"}, "reaction_energy_with_the_by_product_in_the_gas_eV": {"r²SCAN+rVV10": -2.21, "rev-vdW-DF2": -1.78, "optB88-vdW": -2.17, "HSE06-D3(BJ)": -2.26, "ωB97M-V": -2.48, "spread": "0.70 eV (32%)"}, "desorption_barrier_of_the_by_product_eV": "The products lie under 0.1 eV higher apart than where the path ended, which may be a strained state.", "vibrations": "calculated and estimated", "log10_prefactor_per_second_at_250_C": 13.2}, "log10_rate_of_the_fastest_reaction_per_site_per_second": {"r²SCAN+rVV10": [4.1, 4.1, 4.0], "rev-vdW-DF2": [4.1, 4.0, 3.2], "optB88-vdW": [4.1, 4.1, 4.0], "HSE06-D3(BJ)": [4.1, 4.1, 4.0], "ωB97M-V": [4.1, 4.1, 4.0], "spread": [0.0, 0.1, 0.8]}, "other_reactions": [{"equation": "[C₃H₃N₂]H* + Hf(NMe₂)₄ → [C₃H₃N₂]Hf(NMe₂)₃* + HNMe₂, where the inhibitor's group is in square brackets", "r²SCAN+rVV10": {"reaction_energy_with_the_by_product_in_the_gas_eV": -1.21}}]}}, "precursor_on_a_layer_with_one_molecule_missing": {"Ru(0001)": {"not_searched": ["No further reaction was searched, since in the learned potential the precursor reacts freely with the face itself."], "whole_molecule": {"held_by": "bonding of its Hf to an inhibitor's N", "shortest_distances_Å": {"its Hf to an inhibitor's N": 2.33}, "height_of_its_Hf_above_the_undisturbed_layer's_highest_heavy_atom_Å": 1.1, "bader_charge_of_the_bound_molecule_e": 0.29, "binding_energy_eV": {"r²SCAN+rVV10": -1.63, "rev-vdW-DF2": -1.31, "optB88-vdW": -1.6, "spread": "0.32 eV (20%)"}, "vibrations": "estimated", "desorption": {"log10_prefactor_per_second_at_250_C": 21.1, "log10_rate_constant_per_second": {"r²SCAN+rVV10": [0.4, 4.4, 7.1], "rev-vdW-DF2": [4.3, 7.5, 9.7], "optB88-vdW": [0.8, 4.7, 7.3], "spread": [3.9, 3.1, 2.6]}}}, "fastest_reaction_by_r²SCAN+rVV10_at_250_C": {"equation": "Hf(NMe₂)₄ → C₈H₂₃HfN₄* + H*, by C–H scission", "doubts": ["Some of these results are doubtful; see the notes after them."], "sort": "scission of one of its C–H bonds", "lengths_at_its_top_Å": {"C–H, parting": 1.55}, "barrier_eV": {"r²SCAN+rVV10": 0.18, "rev-vdW-DF2": 0.12, "optB88-vdW": 0.08, "spread": "0.10 eV (56%)"}, "top_eV": {"r²SCAN+rVV10": -1.45, "rev-vdW-DF2": -1.19, "optB88-vdW": -1.52, "spread": "0.33 eV (23%)"}, "reaction_energy_eV": {"r²SCAN+rVV10": -1.95, "rev-vdW-DF2": -1.7, "optB88-vdW": -2.05, "spread": "0.35 eV (18%)"}, "vibrations": "estimated", "log10_prefactor_per_second_at_250_C": 13.5, "notes_on_the_results": {"doubts": ["By r²SCAN+rVV10 at 250 °C its H could return within a second, so its rate holds only if that H is carried off.", "Its saddle wasn't followed down to the reactants and the products."]}}, "log10_rate_of_the_fastest_reaction_per_site_per_second": {"r²SCAN+rVV10": [4.1, 4.1, 4.0], "rev-vdW-DF2": [4.1, 4.1, 4.0], "optB88-vdW": [4.1, 4.1, 4.0], "spread": [0.0, 0.0, 0.0]}}, "HfO₂": {"note": "These take the layer as given, though r²SCAN+rVV10 doesn't show it to stay at 150 or 350 °C.", "cell": "1.19 nm², with 123 atoms in the slab and its layer, 1×1 k-points and a cutoff of 540 eV", "not_searched": ["The clean face's reaction Hf(NMe₂)₄ → Hf(NMe₂)₃* + NMe₂* wasn't searched here."], "whole_molecule": {"held_by": "no bond or hydrogen bond, going by distances", "shortest_distances_Å": {"its H to the face's Hf": 2.62}, "height_of_its_Hf_above_the_undisturbed_layer's_highest_heavy_atom_Å": -0.1, "bader_charge_of_the_bound_molecule_e": 0.0, "binding_energy_eV": {"r²SCAN+rVV10": -1.27, "rev-vdW-DF2": -1.06, "optB88-vdW": -1.53, "HSE06-D3(BJ)": -1.48, "ωB97M-V": -1.42, "spread": "0.47 eV (37%)"}, "vibrations": "estimated", "desorption": {"log10_prefactor_per_second_at_250_C": 19.1, "log10_rate_constant_per_second": {"r²SCAN+rVV10": [5.3, 8.0, 9.8], "rev-vdW-DF2": [7.9, 10.0, 11.5], "optB88-vdW": [2.2, 5.4, 7.6], "HSE06-D3(BJ)": [2.8, 5.9, 8.0], "ωB97M-V": [3.5, 6.5, 8.5], "spread": [5.7, 4.6, 3.9]}}}, "fastest_reaction_by_r²SCAN+rVV10_at_250_C": {"equation": "[C₃H₃N₂]H* + Hf(NMe₂)₄ → [C₃H₃N₂]Hf(NMe₂)₃* + HNMe₂, where the inhibitor's group is in square brackets", "doubts": ["Some of these results are doubtful; see the notes after them."], "sort": "an attack at the inhibitor's own N–H", "lengths_at_its_top_Å": {"N–H, parting": 1.16, "H–N, forming": 1.48, "Hf–N, forming": 3.67}, "barrier_eV": {"r²SCAN+rVV10": 0.07, "rev-vdW-DF2": -0.02, "optB88-vdW": 0.17, "HSE06-D3(BJ)": 0.29, "ωB97M-V": 0.24, "spread": "0.31 eV"}, "top_eV": {"rev-vdW-DF2": -1.07, "optB88-vdW": -1.36, "HSE06-D3(BJ)": -1.19, "ωB97M-V": -1.18}, "reaction_energy_with_the_by_product_in_the_gas_eV": {"r²SCAN+rVV10": -1.84, "rev-vdW-DF2": -1.61, "optB88-vdW": -1.82, "HSE06-D3(BJ)": -1.76, "ωB97M-V": -2.0, "spread": "0.39 eV (21%)"}, "vibrations": "calculated and estimated", "log10_prefactor_per_second_at_250_C": 10.7, "notes_on_the_results": {"doubts": ["Its saddle wasn't followed down to the reactants and the products.", "Other bonds changed too, or an inhibitor was pushed up, and the energies include that."]}}, "log10_rate_of_the_fastest_reaction_per_site_per_second": {"r²SCAN+rVV10": [4.1, 4.1, 4.0], "rev-vdW-DF2": [4.1, 4.1, 3.8], "optB88-vdW": [4.1, 4.1, 4.0], "HSE06-D3(BJ)": [4.1, 4.1, 4.0], "ωB97M-V": [4.1, 4.1, 4.0], "spread": [0.0, 0.0, 0.2]}, "other_reactions": [{"equation": "Hf(NMe₂)₄ → its products* (H–N formed)", "doubts": ["Some of these results are doubtful; see the notes after them."], "r²SCAN+rVV10": {"reaction_energy_eV": -2.15}, "notes_on_the_results": {"doubts": ["No barrier was found.", "At 250 °C its product mostly falls back.", "That nothing hinders its way from the gas is the learned potential's finding alone.", "Other bonds changed too, or an inhibitor was pushed up, and the energies include that."]}}], "notes_on_the_results": {"doubts": ["The precursor binds less strongly here than on the full layer. That layer's pose was tried here too, less the missing molecule, and did worse than there."]}}}, "comparison": {"about": "These are calculated steps on ideal slabs, and no forecast of whether or where a film grows, even where the methods agree. A rule that we built on such steps called 22 of 50 published cases of selective deposition rightly (44%), where always saying “no selectivity” gets 25. What follows comes from the same states as the rates above. The precursor's uptake is how often an empty site gains it for at least a second. Where the bound molecule stays that long, every collision is assumed to count, less any that a calculated saddle before that state turns back. Otherwise it's the collisions times the chance of its likeliest reaction that leaves its central atom there. It has a range where a product can fall back or carry that atom off, or where the whole molecule, if it ignored its neighbours, would fill most sites but leaves within a second, as the further step that uses that state up takes a second or no time. Where r²SCAN+rVV10 has a by-product leave within that second, its calculated exit is the further step, and gives no range. By our own criterion the inhibitor stays where a lone molecule takes the layer's form within 100 s at 100 Pa, and then can't return to the gas within a second. A form that loses an H to a metal, or an acidic one to a bare metallic nitride's N or a metal's adsorbed O (whose hop to the metal is assumed), stays instead unless it's over 0.2 eV uphill in free energy, with that H adsorbed or gone as H₂ at 0.1 Pa, and always where we lack the H's energy. The layer is then taken to be complete, unless heat removes one of its molecules, or takes one over the top of a scission on a metal (other than a β hydrogen's), within a second, which may only thin it, and the precursor then has no rate. Nor has it where a form that wouldn't last crosses such a top, or loses one of two fragments other than H, sooner than it returns to the gas. Otherwise, where no form stays the surface is taken to be clean, though a few molecules may still break there, and where only another form does, whose layer wasn't calculated, the precursor has no rate. A layer is full by our own cut-off on what a further molecule gains, and a missing molecule's site is as it was before the inhibitor came. Further bonds, cross-links and reactions of a molecule's leftover ligands are left out, and only a few sorts of loss were searched. A form that has given off a by-product is assumed not to return, though on a hydroxylated oxide it might, by taking a neighbouring OH's proton.", "the_inhibitor's_fate": {"Ru(0001)": {"note": "These leave out its decomposition, which has no calculated rate.", "r²SCAN+rVV10": ["stays unless it decomposes", "stays unless it decomposes", "stays unless it decomposes"], "rev-vdW-DF2": ["stays unless it decomposes", "stays but may not fill its layer", "stays but may not fill its layer"], "optB88-vdW": ["stays unless it decomposes", "stays but may not fill its layer", "stays but may not fill its layer"]}, "HfO₂": {"rev-vdW-DF2": ["reacts too slowly to stay", "thins or decomposes", "thins or decomposes"], "optB88-vdW": ["reacts too slowly to stay", "stays but takes a proton back", "thins or decomposes"], "HSE06-D3(BJ)": ["reacts too slowly to stay", "thins or decomposes", "thins or decomposes"], "ωB97M-V": ["stays in another form", "stays but takes a proton back", "thins or decomposes"]}}, "log10_of_the_precursor's_uptake_on_Ru(0001)_over_that_on_HfO₂": {"without the inhibitor": {"r²SCAN+rVV10": [0.0, 0.0, 0.0], "rev-vdW-DF2": [0.0, 0.0, 0.2], "optB88-vdW": [0.0, 0.0, 0.0], "spread": [0.0, 0.0, 0.2]}}, "at_250_C": {"the inhibitor": "By r²SCAN+rVV10, on Ru(0001) the inhibitor stays unless it decomposes, and on HfO₂ it stays but may not fill its layer. On Ru(0001) the layer's form comes from scission of its N–H bond, but a lone molecule mostly reacts by scission of one of its C–H bonds, from which no way to that form was calculated. On Ru(0001) no rate is given for the layer's loss by heat or H₂O. On HfO₂ heat removes a better-held molecule of the layer in about 10^0 s (imidazole* → imidazole, +1.9 eV), which may only thin it, as it's crowded. What that leaves can differ from the calculated gap. On HfO₂ the full layer's free energy is about 0.2 eV a cell above that of 3 of its 4 molecules, with its by-product at 0.1 Pa, so it may not fill. On HfO₂ a molecule of the layer takes a proton from the face in about 10^-12 s and stays in that form, which the uptakes leave out. On HfO₂ no rate is given for the layer's loss by H₂O. By rev-vdW-DF2 and HSE06-D3(BJ), on HfO₂ it thins or decomposes. The film's own surface is like HfO₂, so in this model further doses of the inhibitor would fare on the film as they do there.", "without the inhibitor": "By r²SCAN+rVV10, on Ru(0001) the precursor binds by 4.0 eV and stays, and is assumed to be taken up at every collision, which is an upper limit, as any barrier on its way in is left out. On HfO₂ the precursor is taken up by reacting (O–H* + Hf(NMe₂)₄ → O–Hf(NMe₂)₃* + HNMe₂), at about 10^4 s⁻¹. Its calculated uptake is within tenfold on the two by all 3 methods. It's over 1 s⁻¹ on both by all 3 methods."}}}